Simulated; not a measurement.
{"formula": "Co3(BO3)2", "space_group": "P2_12_12", "property": "altermagnetism and spin splitting", "method": {"name": "r²SCAN+U (U = 2.3 eV on Co)", "program": "dft", "known_error": "Its classing of a given order agreed with a second analysis for all 137 antiferromagnets in our tests, so it is as sure as the calculated order and structure."}, "notes": ["These values belong to the calculated collinear order, which may well not be the real one, and another order would have others.", "In the calculated order, spins are parallel out to 3.18 Å, and opposed in half of the Co1–Co3 pairs at 3.48 Å and in half of the Co2–Co3 pairs at 3.50 Å. An element's sites are numbered as they come in the structure. The real crystal's pattern can be another.", "The remaining notes are on the crystal's structure and ground state.", "The crystal's structure is within 0.1 Å of space group Pnnm.", "In our tests on oxides, the gap in r²SCAN with a U missed measured ones by 0.5 eV on average, and was about as often too wide as too narrow.", "r²SCAN+U can choose the wrong magnetic order, or give one to a crystal that really has none.", "With a U, an order of the d orbitals can distort a crystal far more than it really does."], "values": {"is_altermagnet": false, "largest_spin_moment_within_a_sphere_μB": 2.63, "best_other_order_less_best_altermagnet_meV_per_magnetic_atom": -0.9}, "structure": {"cell": {"a": 4.536, "b": 5.479, "c": 8.44}, "sites": [["Co", "2a", 0, 0, 0.061], ["Co", "2a", 0, 0, 0.4321], ["Co", "2b", 0, 0.5, 0.2519], ["B", "4c", 0.0412, 0.7458, 0.7493], ["O", "4c", 0.1936, 0.793, 0.6101], ["O", "4c", 0.1993, 0.7921, 0.8871], ["O", "4c", 0.2485, 0.8177, 0.2485]], "relaxed_in": "r²SCAN+U (U = 2.3 eV on Co)", "starting_structure": "a measured one from the Crystallography Open Database"}, "ground_state": {"method": "r²SCAN+U", "program": "dft", "energy_above_hull_meV_per_atom": 10, "magnetic_order": "antiferromagnetic"}, "notes_on_the_results": {"notes": ["It isn't an altermagnet, since a translation takes one spin's atoms to the other's, which makes the two spins' bands the same at every k-point. Of the orders that were searched, the best altermagnet lies 0.9 meV per Co higher.", "The remaining notes are on the crystal's structure and ground state.", "The crystal's relaxation began in space group Pnnm with 22 atoms in the primitive cell, and didn't keep that symmetry."]}}